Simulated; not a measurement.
{"title": "Cl₂ breaking the Si–Si back bond of (*Si)₃SiCl, on Si(111), with one H on each top Si atom", "sort": "cleavage of a back bond", "process": "chemical etching, by neutral molecules or atoms in a vacuum, with no ions, light or solvent", "equation": "(*Si)₃SiCl + Cl₂(g) → (*Si)₂SiCl₂ + *SiCl", "notation": "A star marks an atom that is bound to the rest of the solid, a dot a dangling bond, and (g) one molecule or atom in the gas.", "surface": "Si(111), with one H on each top Si atom. On the reacting Si atom, Cl took the place of H.", "molecules": ["Cl₂, chlorine"], "series": [{"series": "A molecule breaks one of a surface atom's bonds (the proton's relay: none; the surface: Si(111), with one H on each top Si atom; the site: 1; the bond: to *Si (a back bond); the atom's end groups: Cl; the atom's bonds to the solid: 3)", "what_changes": "the etchant", "here": "Cl₂"}, {"series": "A molecule breaks one of a surface atom's bonds (the etchant: Cl₂; the proton's relay: none; the surface: Si(111), with one H on each top Si atom; the site: 1; the bond: to *Si (a back bond); the atom's bonds to the solid: 3)", "what_changes": "the atom's end groups", "here": "Cl"}, {"series": "A molecule breaks one of a surface atom's bonds (the etchant: Cl₂; the proton's relay: none; the atom's end groups: Cl; the atom's bonds to the solid: 3; the kind of bond: one to the solid)", "what_changes": "the surface and its site, and where an atom has unlike bonds the one that breaks", "here": "Si(111), with one H on each top Si atom; site 1; (*Si)₃SiCl; bond to *Si (a back bond)"}, {"series": "A molecule breaks one of a surface atom's bonds (the etchant: Cl₂; the proton's relay: none; the surface: Si(111), with one H on each top Si atom; the site: 1; the atom's end groups at first: Cl; the kind of bond: one to the solid; the earlier steps' gas: HCl)", "what_changes": "the number of earlier steps on that atom", "here": "0, (*Si)₃SiCl, bond to *Si (a back bond)"}, {"series": "A molecule breaks one of a surface atom's bonds (the etchant: X₂; the proton's relay: none; the surface: Si(111), with one H on each top Si atom; the site: 1; the bond: to *Si (a back bond); the atom's end groups: X; the atom's bonds to the solid: 3)", "what_changes": "the halogen X", "here": "Cl"}], "method": {"slab": "The slab was cut from the bulk crystal, with 3 bilayers and an H-capped back. The lowest bilayer and its H are held. For this record DFT relaxed all but the 27 held atoms of the slab's 72 (Si₅₄H₁₇Cl), in a periodic cell of 11.53 by 11.53 Å at 120° (1.15 nm²) that is 27.5 Å high.", "dft": "Plane-wave PAW DFT, with a cutoff of 510 eV (around which the plane waves fade out), a 2×2 mesh of k-points shifted from Γ by 0.5 and 0.5 of a step, Gaussian smearing of 0.01 eV and a dipole correction. Each gas is one molecule in a box, at the same cutoff. Structures were converged on r²SCAN+rVV10's own forces, to 0.03 eV/Å unless a doubt says otherwise, by our optimiser, in which a learned potential only chooses the next point. Each energy is then a single point with a search for lower electronic states, magnetic ones included. The values in HSE06-D3(BJ), rev-vdW-DF2 and RPBE are such single points on r²SCAN+rVV10's structures, and not those methods' own minima or saddles. RPBE has no dispersion term, so can put a state that dispersion binds, as it does a large adsorbed molecule, far too high.", "search": "Paths were searched with the potential PET-MAD (PET-MAD-S 1.6, learned from r²SCAN without spin), with D3(BJ) added. From 3 choices of reacting atoms it relaxed 98 poses with the bonds half made, tried to climb from 7 of them to saddles, and drove the bonds from 26 other starts, and found 9 paths, repeats included. 4 of the lowest paths were then tried in DFT. The record gives one that runs downhill from the gas if there is one, and otherwise the lowest, preferring those without side reactions. Each saddle has a negative curvature in DFT, and was followed down on both sides. A lower path, or another reaction altogether, may exist. Any barrier between the gas and the path's start wasn't searched for in DFT. Beside those counts, a second search from 24 new starts, with another learned potential, offered DFT two further paths. The path that is given came from it. Paths that begin after some other reaction were refused. That was so for 6 of the first search's tries, so another reaction may come first. The lowest product was also sought by a second search, from new starts.", "clusters": "A value “on a cluster” is the slab's in HSE06-D3(BJ), plus the named method's less HSE06-D3(BJ)'s on H21Cl3Si13, which is cut from each structure around the reacting atoms, with H on its 19 cut bonds. A gas is its own cluster. Those runs are the DFT code's, all-electron and scalar-relativistic, with the functionals in x2c-TZVPPall with added diffuse functions, and with no counterpoise correction. Whatever the cluster leaves out, such as most of a molecule's binding by dispersion, stays the hybrid's. As a test of the cut, the change from r²SCAN+rVV10 to HSE06-D3(BJ) in the barrier differs by 0.04 eV between cluster and slab, or 4% of that value.", "zero_point_terms": "They are harmonic, from the vibrations of 12 atoms at and around the reacting bonds, with all the others held.", "warnings": "The optimiser's points go through the program's interface for dynamics, which can warn of a trajectory's energy whenever the search jumps to an unrelated structure. A real change of electronic state at a given structure shows against its single point, and is then listed as a doubt."}, "known_errors": ["Where 17 saddles from the same search were set against experiments, mostly for small molecules on silicon and metals, r²SCAN+rVV10's energy from the gas was off by 0.38 eV on average (70% of their mean size), and too low in 16. Against seven measured activation energies of eliminations from silanes, halodisilanes and germanes in the gas, r²SCAN+rVV10 with zero-point terms was off by 0.18 eV on average (8%), and missed our mark on the changes between like reactions (0.28 eV off, or about 100% of their mean size). On those molecules ωB97M-V (7%) and CCSD(T) (5%) met our marks. The highest step of one atom's removal didn't predict the measured activation energies of eight whole etches of Si and SiO₂, and missed our mark. Three of those, all by halogens or their atoms, had a stage for which no path to a stable product was found, and the other five were off by 0.8 eV on average (about 80%).", "In a random 44 steps with a whole barrier, a harder search from another seed moved that by a mean 0.04 eV (3%), and lowered no highest saddle by over 0.05 eV, but in two it found only a barrier 0.3 or 0.5 eV (5 or 48%) higher. Of eight with a partial or stray path, it lowered one by 1.05 eV (75% of those barriers' mean). Of 11 with no barrier, it gave a saddle in one. ", "Energies are electronic ones, extrapolated to no smearing, with no zero-point, thermal or entropy terms and no spin–orbit coupling. They hold for this slab and coverage, and the slab's size wasn't varied for this case."], "doubts": ["In this step both of the molecule's halves form new bonds. A step in which one atom is taken and the rest escapes as a radical wasn't searched, and may be easier.", "Some of these results are doubtful; see the notes after them."], "reacting_bonds": {"mechanism_searched": "The reacting Si atom gains Cl, and the Si atom from which it parts gains Cl.", "site_and_mechanism": "directly", "bonds_to_form": ["Si46–Cl73", "Si43–Cl74"], "bonds_to_break": ["Cl73–Cl74", "Si46–Si43"]}, "outcome": "Two saddles were found on the path.", "values": [{"quantity": "barrier", "definition": "The energy of saddle 1 less that of the adsorbed complex. It's the path's largest rise from a minimum to a later saddle. The path itself starts 0.05 eV above the latter, and no barrier between those two was calculated.", "eV": {"r²SCAN+rVV10": 1.01, "HSE06-D3(BJ)": 1.17, "rev-vdW-DF2": 0.89, "RPBE": 1.09, "ωB97M-V on a cluster": 1.49}, "agreement": "The slab's 3 methods with dispersion span 0.28 eV, or 28% of r²SCAN+rVV10's value.", "zero_point_term_to_add_eV": {"r²SCAN+rVV10": -0.01}}, {"quantity": "saddle's energy from the gas", "definition": "The energy of saddle 1 less that of the reactants apart. It's negative where the saddle lies below the gas's level.", "eV": {"r²SCAN+rVV10": 0.78, "HSE06-D3(BJ)": 0.92, "rev-vdW-DF2": 0.64, "RPBE": 1.25, "ωB97M-V on a cluster": 1.25}, "agreement": "The slab's 3 methods with dispersion agree on the sign, and span 0.28 eV, or 36% of r²SCAN+rVV10's value. RPBE, without dispersion, has the same sign as r²SCAN+rVV10.", "zero_point_term_to_add_eV": {"r²SCAN+rVV10": 0.0}}, {"quantity": "reverse barrier, with further reactions", "definition": "The energy of saddle 1 less that of the path's end. It's the largest such rise on the way back from the path's end. It isn't that of the equation as written, since other bonds have changed too (in the path's end, Si28–Si43 parted).", "eV": {"r²SCAN+rVV10": 1.06, "HSE06-D3(BJ)": 1.14, "rev-vdW-DF2": 0.89, "RPBE": 0.76, "ωB97M-V on a cluster": 1.67}, "agreement": "The slab's 3 methods with dispersion span 0.25 eV, or 24% of r²SCAN+rVV10's value.", "zero_point_term_to_add_eV": {"r²SCAN+rVV10": -0.02}}, {"quantity": "largest rise", "definition": "Each method's own largest rise from one state to a later one, between the reactants and the products, among the states that it calculated. In r²SCAN+rVV10 it's from the adsorbed complex to saddle 1.", "eV": {"r²SCAN+rVV10": 1.01, "HSE06-D3(BJ)": 1.17, "rev-vdW-DF2": 0.89, "RPBE": 1.25, "ωB97M-V on a cluster": 1.49}, "agreement": "The slab's 3 methods with dispersion span 0.28 eV, or 28% of r²SCAN+rVV10's value.", "zero_point_term_to_add_eV": {"r²SCAN+rVV10": -0.01}}, {"quantity": "adsorption energy", "definition": "The energy of the adsorbed complex less that of the reactants apart. It's negative where the gas binds, before it reacts. Only places near the reacting sites were searched.", "eV": {"r²SCAN+rVV10": -0.23, "HSE06-D3(BJ)": -0.25, "rev-vdW-DF2": -0.25, "RPBE": 0.16, "ωB97M-V on a cluster": -0.24}, "agreement": "The slab's 3 methods with dispersion agree on the sign, and span 0.02 eV, or 9% of r²SCAN+rVV10's value. RPBE, without dispersion, has the opposite sign to r²SCAN+rVV10.", "zero_point_term_to_add_eV": {"r²SCAN+rVV10": 0.01}}, {"quantity": "reaction energy, with further reactions", "definition": "The energy of the path's end less that of the reactants apart. It's negative where the step releases energy. The product is the minimum in which this path ends, and may not be the lowest. It isn't that of the equation as written, since other bonds have changed too (in the path's end, Si28–Si43 parted).", "eV": {"r²SCAN+rVV10": -0.28, "HSE06-D3(BJ)": -0.21, "rev-vdW-DF2": -0.25, "RPBE": 0.49, "ωB97M-V on a cluster": -0.41}, "agreement": "The slab's 3 methods with dispersion agree on the sign, and span 0.07 eV, or 25% of r²SCAN+rVV10's value. RPBE, without dispersion, has the opposite sign to r²SCAN+rVV10.", "zero_point_term_to_add_eV": {"r²SCAN+rVV10": 0.03}}], "rate_constants": {"about": "log₁₀ of rates in s⁻¹ over one saddle at one site, by harmonic transition-state theory. Each takes its method's energies, and r²SCAN+rVV10's quantum vibrations of the atoms that the zero-point terms cover, with those under 50 cm⁻¹ raised to that. The spread is that of the methods with dispersion. It isn't the whole error, since tunnelling, other paths, anharmonic motion and the other atoms' entropy are left out. None is given where a barrier is too low for the theory, or from a molecule that the method binds by under 3kT. They haven't been checked against measurements, and aren't rates of growth or etching.", "tables": [{"of": "From the gas over saddle 1. It's for a free site and an ideal gas at 1 Torr, and holds while adsorbed molecules mostly desorb again. None is given where they would mostly fill the site.", "rates": [{"celsius": 25, "log10_per_second": {"r²SCAN+rVV10": -11.5, "HSE06-D3(BJ)": -14.0, "rev-vdW-DF2": -9.2, "RPBE": -19.5, "ωB97M-V on a cluster": -19.5}, "spread_in_decades": 10.3}, {"celsius": 250, "log10_per_second": {"r²SCAN+rVV10": -5.5, "HSE06-D3(BJ)": -6.9, "rev-vdW-DF2": -4.2, "RPBE": -10.1, "ωB97M-V on a cluster": -10.1}, "spread_in_decades": 5.9}, {"celsius": 600, "log10_per_second": {"r²SCAN+rVV10": -2.2, "HSE06-D3(BJ)": -3.0, "rev-vdW-DF2": -1.4, "RPBE": -4.9, "ωB97M-V on a cluster": -4.9}, "spread_in_decades": 3.5}]}, {"of": "From the adsorbed complex over saddle 1. The molecule can desorb instead, so this doesn't rank gases by how readily they react.", "rates": [{"celsius": 25, "log10_per_second": {"r²SCAN+rVV10": -5.0, "HSE06-D3(BJ)": -7.8, "rev-vdW-DF2": -3.0, "RPBE": null, "ωB97M-V on a cluster": -13.1}, "spread_in_decades": 10.1}, {"celsius": 250, "log10_per_second": {"r²SCAN+rVV10": 2.3, "HSE06-D3(BJ)": 0.7, "rev-vdW-DF2": 3.5, "RPBE": null, "ωB97M-V on a cluster": -2.3}, "spread_in_decades": 5.8}, {"celsius": 600, "log10_per_second": {"r²SCAN+rVV10": null, "HSE06-D3(BJ)": 5.2, "rev-vdW-DF2": 6.9, "RPBE": null, "ωB97M-V on a cluster": null}}]}]}, "notes": ["Where two minima follow each other on the path, the saddle between them wasn't located. They can differ in conformation or in bonding.", "HSE06-D3(BJ)'s values, and those on a cluster that build on them, are less sure, since the program warned of saddle 2 (dispersion reference change)."], "states": {"about": "All of these are r²SCAN+rVV10's, unless a key names another method. An atom's number is its place in the cell, and a bonded neighbour is any atom within about 1.3 times the sum of the covalent radii, which at a saddle can be a mere contact. Energies count from the surface before the step, with any arriving gas far away. An imaginary wavenumber is from DFT's curvature along a direction that the optimiser's model gave, so its size is a lower limit. Stiff vibrations are the harmonic ones above 1300 cm⁻¹, of the atoms around the reacting bonds alone. Bader's charges are left out where their basins were doubtful, and on a slab with covalent bonds between like atoms, where their signs can mislead. Löwdin's are on another scale, and are too positive by the electrons that their orbitals miss, as their mean shows. A slab's gap and edges are those of the whole thin slab at its k-points, surface states and underside included, so they aren't the material's own. Those points omit Γ, so they can overstate even the slab's gap, and serve only to compare states. Where a molecule has no bound empty level, its LUMO is a state of its box. The dipole is the whole cell's, and is positive where its positive end is on top.", "in_order": [{"state": "the surface before the step", "is": "a minimum", "lengths_Å": {"Si46–Si43": 2.35}, "stiff_vibrations_per_cm": [2153, 2155], "bonded_neighbours_Å": {"Si43": "Si46 2.35, Si47 2.35, Si52 2.35, Si28 2.35", "Si46": "Cl72 2.09, Si37 2.35, Si45 2.35, Si43 2.35"}, "loewdin_charges_e": {"Si43": 0.01, "Si46": 0.38, "mean of all atoms": 0.04}, "gap_eV": {"r²SCAN+rVV10": 1.42, "HSE06-D3(BJ)": 1.84}, "band_edges_from_the_vacuum_eV": {"r²SCAN+rVV10": {"highest_filled": -5.25, "lowest_empty": -3.83}, "HSE06-D3(BJ)": {"highest_filled": -5.49, "lowest_empty": -3.65}}, "dipole_e_Å": -0.13}, {"state": "the arriving gas", "is": "a molecule of Cl₂", "lengths_Å": {"Cl73–Cl74": 1.99}, "bonded_neighbours_Å": {"Cl73": "Cl74 1.99", "Cl74": "Cl73 1.99"}, "loewdin_charges_e": {"Cl73": 0.05, "Cl74": 0.05, "mean of all atoms": 0.05}, "homo_lumo_gap_eV": {"r²SCAN+rVV10": 3.47, "HSE06-D3(BJ)": 4.75}}, {"state": "the adsorbed complex", "is": "a minimum off the path, the lowest that was found with the gas whole, which may lie at another site", "energy_eV": -0.23, "lengths_Å": {"Cl73–Cl74": 2.03, "Cl74–H67": 2.19, "Cl74–Si50": 3.29}, "stiff_vibrations_per_cm": [2155, 2158], "bonded_neighbours_Å": {"Si50": "H67 1.51, Si38 2.34, Si41 2.35, Si37 2.35", "H67": "Si50 1.51", "Cl73": "Cl74 2.03", "Cl74": "Cl73 2.03"}, "loewdin_charges_e": {"Si50": 0.18, "H67": -0.05, "Cl73": -0.01, "Cl74": 0.04, "mean of all atoms": 0.04}, "gap_eV": {"r²SCAN+rVV10": 1.21, "HSE06-D3(BJ)": 1.82}, "dipole_e_Å": -0.24}, {"state": "the path's start", "is": "a minimum", "energy_eV": -0.19, "lengths_Å": {"Si46–Cl73": 4.53, "Si43–Cl74": 6.01, "Cl73–Cl74": 2.01, "Si46–Si43": 2.35}}, {"state": "saddle 1", "is": "a saddle", "energy_eV": 0.78, "lengths_Å": {"Si46–Cl73": 2.6, "Si43–Cl74": 4.62, "Cl73–Cl74": 2.2, "Si46–Si43": 2.61}, "angles_deg": {"Cl74–Cl73–Si46": 151, "Si43–Si46–Cl73": 60, "Cl73–Cl74–Si43": 17, "Si46–Si43–Cl74": 74}, "imaginary_wavenumber_per_cm": 121, "stiff_vibrations_per_cm": [2176, 2178], "bonded_neighbours_Å": {"Si43": "Si52 2.35, Si47 2.35, Si28 2.45, Cl73 2.60", "Si46": "Cl72 2.11, Cl73 2.60, Si45 2.35, Si37 2.35", "Cl73": "Cl74 2.20, Si46 2.60, Si43 2.60", "Cl74": "Cl73 2.20"}, "loewdin_charges_e": {"Si43": 0.09, "Si46": 0.41, "Cl73": 0.03, "Cl74": -0.18, "mean of all atoms": 0.04}, "gap_eV": {"r²SCAN+rVV10": 0.74, "HSE06-D3(BJ)": 1.2}, "dipole_e_Å": -0.54}, {"state": "intermediate 1", "is": "a minimum", "energy_eV": 0.49, "lengths_Å": {"Si46–Cl73": 2.13, "Si43–Cl74": 4.8, "Cl73–Cl74": 2.54, "Si46–Si43": 3.2}, "other_bonds_since_the_reactants": "Si43–Cl73 formed"}, {"state": "intermediate 2", "is": "a minimum", "energy_eV": -0.2, "lengths_Å": {"Si46–Cl73": 2.13, "Si43–Cl74": 3.12, "Cl73–Cl74": 3.25, "Si46–Si43": 3.49}, "other_bonds_since_the_reactants": "Si43–Cl73 formed"}, {"state": "saddle 2", "is": "a saddle", "energy_eV": -0.04, "lengths_Å": {"Si46–Cl73": 2.15, "Si43–Cl74": 2.48, "Cl73–Cl74": 3.04, "Si46–Si43": 3.57}, "angles_deg": {"Cl74–Cl73–Si46": 161, "Si43–Si46–Cl73": 37, "Cl73–Cl74–Si43": 47, "Si46–Si43–Cl74": 115}, "imaginary_wavenumber_per_cm": 105, "stiff_vibrations_per_cm": [2194, 2196], "bonded_neighbours_Å": {"Si43": "Cl73 2.26, Cl74 2.48, Si52 2.30, Si47 2.30, Si28 2.82", "Si46": "Cl72 2.08, Cl73 2.15, Si37 2.33, Si45 2.33", "Cl73": "Si46 2.15, Si43 2.26", "Cl74": "Si43 2.48"}, "loewdin_charges_e": {"Si43": 0.41, "Si46": 0.6, "Cl73": 0.01, "Cl74": -0.44, "mean of all atoms": 0.04}, "gap_eV": {"r²SCAN+rVV10": 1.33, "HSE06-D3(BJ)": 1.75}, "dipole_e_Å": -0.24}, {"state": "the path's end", "is": "a minimum", "energy_eV": -0.28, "lengths_Å": {"Si46–Cl73": 2.25, "Si43–Cl74": 2.1, "Cl73–Cl74": 3.13, "Si46–Si43": 3.81}, "stiff_vibrations_per_cm": [2122, 2124], "bonded_neighbours_Å": {"Si43": "Cl74 2.10, Cl73 2.21, Si52 2.32, Si47 2.32", "Si46": "Cl72 2.09, Cl73 2.25, Si45 2.33, Si37 2.33", "Cl73": "Si43 2.21, Si46 2.25", "Cl74": "Si43 2.10"}, "loewdin_charges_e": {"Si43": 0.57, "Si46": 0.59, "Cl73": -0.03, "Cl74": -0.25, "mean of all atoms": 0.04}, "gap_eV": {"r²SCAN+rVV10": 1.26, "HSE06-D3(BJ)": 1.69}, "dipole_e_Å": 0.08, "other_bonds_since_the_reactants": "Si43–Cl73 formed, and Si28–Si43 parted"}]}, "structures": {"about": "Positions in Å of the reacting groups and the atoms that hold them, with the vacuum along +z. The minima and saddles are r²SCAN+rVV10's. The slab is periodic in its plane, so two bonded atoms may be printed a cell apart.", "the path's start": "Si28 1.92 5.55 11.42; Si37 5.78 5.56 13.76; Si43 1.91 5.56 13.78; Si45 3.84 2.21 13.76; Si46 3.85 4.44 14.48; Si47 1.93 7.78 14.54; Si52 -0.01 4.43 14.54; Cl72 3.90 4.41 16.58; Cl73 1.72 5.66 18.29; Cl74 0.34 6.45 19.51", "saddle 1": "Si28 1.98 5.52 11.52; Si37 5.77 5.59 13.76; Si43 1.88 5.57 13.97; Si45 3.81 2.20 13.76; Si46 4.04 4.33 14.73; Si47 1.88 7.85 14.53; Si52 -0.10 4.43 14.53; Cl72 5.02 3.76 16.51; Cl73 2.39 5.28 16.50; Cl74 1.80 5.62 18.59", "saddle 2": "Si28 1.92 5.55 11.73; Si37 5.83 5.58 13.78; Si43 1.40 5.85 14.48; Si45 3.85 2.15 13.78; Si46 4.47 4.08 14.92; Si47 1.93 8.08 14.63; Si52 -0.27 4.27 14.63; Cl72 5.38 3.55 16.72; Cl73 2.85 5.01 16.00; Cl74 0.27 6.50 16.59", "the path's end": "Si28 1.92 5.55 11.76; Si37 5.82 5.58 13.77; Si43 1.20 5.97 15.40; Si45 3.84 2.15 13.77; Si46 4.47 4.08 14.93; Si47 1.89 8.07 14.69; Si52 -0.28 4.32 14.69; Cl72 5.45 3.51 16.69; Cl73 2.93 4.96 16.31; Cl74 0.35 6.46 17.25"}, "notes_on_the_results": {"doubts": ["By the path's end, Si28–Si43 parted too. The equation doesn't show that, and the energies include it.", "Another proposed path, which might be lower, came to nothing in DFT. A fragment took another site first.", "In the path's end Cl73 bridges Si43 and Si46, which the equation doesn't show."]}, "run_times": ["r²SCAN+rVV10 relaxation, with the learned potential PET-MAD choosing the steps, 7 runs (72 to 74 atoms): 19 to 122 s each on 16 vCPUs (AMD EPYC, Intel Xeon).", "r²SCAN+rVV10 single point, with a search for lower electronic states, 13 runs (72 to 74 atoms): 41 to 141 s each on 16 vCPUs (AMD EPYC, Intel Xeon).", "search for the step's paths with the learned potential PET-MAD and D3(BJ) (74 atoms): 6,558 s on 16 vCPUs (Intel Xeon).", "starts for a second search with the learned potential PET-MAD and D3(BJ) (74 atoms): 176 s on 8 vCPUs (AMD EPYC).", "searches for saddles and their ends with a learned potential, and not DFT (74 atoms): 92 s on one shared H100.", "single points on a second search's paths with the learned potential PET-MAD and D3(BJ) (74 atoms): 62 s on 4 vCPUs (AMD EPYC).", "r²SCAN+rVV10 relaxation of a molecule in the DFT code, with the learned potential PET-MAD choosing the steps (2 atoms): 10 s on 8 vCPUs (AMD EPYC).", "r²SCAN+rVV10 single point of a molecule in the DFT code, with a search for lower electronic states (2 atoms): 13 s on 8 vCPUs (AMD EPYC).", "r²SCAN+rVV10 search for saddles and their ends in the DFT code, with the learned potential PET-MAD choosing the steps (74 atoms): 3,633 s on 16 vCPUs (AMD EPYC).", "search for the lowest product with the learned potential PET-MAD and D3(BJ) (74 atoms): 119 s on 16 vCPUs (AMD EPYC).", "first guesses at the step's saddles with the learned potential PET-MAD and D3(BJ) (74 atoms): 97 s on 16 vCPUs (Intel Xeon).", "relaxations with a learned potential, and not DFT (74 atoms): 42 s on one shared H100.", "checks of the proposed structures with the learned potential PET-MAD and D3(BJ) (74 atoms): 13 s on 8 vCPUs (AMD EPYC).", "rev-vdW-DF2 single point, with a search for lower electronic states, 2 runs (72 to 74 atoms): 33 to 82 s each on 16 vCPUs (AMD EPYC, Intel Xeon).", "RPBE single point, with a search for lower electronic states, 2 runs (72 to 74 atoms): 23 to 29 s each on 16 vCPUs (AMD EPYC).", "HSE06-D3(BJ) single point, with a search for lower electronic states (74 atoms): 417 s on 16 vCPUs (Intel Xeon Platinum 8488C).", "rev-vdW-DF2 single point of a molecule in the DFT code, with a search for lower electronic states (2 atoms): 9 s on 8 vCPUs (AMD EPYC).", "RPBE single point of a molecule in the DFT code, with a search for lower electronic states (2 atoms): 5 s on 8 vCPUs (AMD EPYC).", "HSE06-D3(BJ) single point of a molecule in the DFT code, with a search for lower electronic states (2 atoms): 9 s on 8 vCPUs (AMD EPYC).", "HSE06-D3(BJ) single point, with a search for lower electronic states (72 atoms): 13 s on one H200.", "rev-vdW-DF2 single points on 4 structures in the DFT code, with a search for lower electronic states (74 atoms): 149 s on 16 vCPUs (AMD EPYC).", "RPBE single points on 4 structures in the DFT code, with a search for lower electronic states (74 atoms): 110 s on 16 vCPUs (AMD EPYC).", "HSE06-D3(BJ) single points on 4 structures in the DFT code, with a search for lower electronic states (74 atoms): 47 s on one H200.", "r²SCAN+rVV10 force constants by finite differences in the DFT code, 5 runs (72 to 74 atoms): 382 to 623 s each on 16 vCPUs (AMD EPYC, Intel Xeon).", "r²SCAN+rVV10 force constants by finite differences in the DFT code (2 atoms): 23 s on 8 vCPUs (AMD EPYC).", "single points of a molecule or a capped cluster in HSE06-D3(BJ), ωB97M-V, r²SCAN+rVV10, in a triple-zeta basis, in the DFT code, 4 runs (2 to 35 atoms): 3 to 84 s each on 8 vCPUs (AMD EPYC, Intel Xeon).", "single points of a molecule or a capped cluster in HSE06-D3(BJ), ωB97M-V, r²SCAN+rVV10, in a triple-zeta basis, in the DFT code, 4 runs (37 atoms): 38 to 80 s each on 16 vCPUs (AMD EPYC, Intel Xeon)."]}